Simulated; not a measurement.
{"formula": "Hf4Co2Al5", "space_group": "P2/m", "property": "magnetic ground state among collinear orders", "method": {"name": "r²SCAN", "program": "dft", "known_error": "On metals of V to Ni other than oxides and halides in our tests, it told rightly whether a magnet has a net moment or is an antiferromagnet in 82 of 96, made strong magnets' net moments 14% too large on average, and gave moments to 13 of 22 that have no magnetic order. Its competing phases and elements may have used any of our builds. Put on one zero, their energies agreed within 0.13 meV per atom in nine of ten, but about one magnetic run in fifty ended in another state."}, "notes": ["The moments are spins alone, and a site's is that within a sphere whose radius is about 0.4 of its atom's shortest bond.", "A label such as Hf2 counts that element's sites, in the structure's order.", "The values with spin–orbit coupling rest on a further run, with no atom moved and the spins started along c. All the others leave it out.", "r²SCAN puts the magnetic metals Cr, Fe and Co too low in energy beside many of their compounds, so one that has been made can seem unstable, most of all where that element is among its competing phases.", "Plain r²SCAN's moments in the antiferromagnetic metals that we tested were about right where the measured ones are large, but 1 to 2 μB too high where those are about 2 μB or less. Plain r²SCAN also gives moments, small or large, to many metals that have no magnetic order."], "caution": "Some of these results are doubtful; see the notes after them.", "values": {"magnetic_order": "antiferromagnetic", "kind_of_order_is_decided_in_this_method": true, "net_moment_μB_per_formula_unit": 0.0, "site_moments_μB": {"Hf2": [0.04, -0.04], "Co": [0.83, -0.83]}, "with_spin_orbit": {"sizes_of_spin_moments_μB": {"Co": 0.83}}, "without_it_on_the_same_k_points": {"sizes_of_spin_moments_μB": {"Co": 0.83}}, "list_of_orders": [{"order": "the ground state's order (spins opposed in all of the Co–Co pairs at 2.60 Å, none at 6.40 Å and none at 6.58 Å)", "energy_meV_per_magnetic_atom": -15.7}, {"order": "spins opposed in all of the Co–Co pairs at 2.60 Å, none at 6.40 Å and all at 6.58 Å", "energy_meV_per_magnetic_atom": -13.8}, {"order": "spins opposed in all of the Co–Co pairs at 2.60 Å, all at 6.40 Å and all at 6.58 Å", "energy_meV_per_magnetic_atom": -12.4}, {"order": "spins opposed in all of the Co–Co pairs at 2.60 Å, all at 6.40 Å and none at 6.58 Å", "energy_meV_per_magnetic_atom": -9.4}, {"order": "parallel spins (0.6 μB on Co)", "energy_meV_per_magnetic_atom": 0}]}, "structure": {"cell": {"a": 6.941, "b": 3.143, "c": 8.733, "beta": 94.25}, "sites": [["Hf", "2m", 0.2758, 0, 0.5563], ["Hf", "2m", 0.3287, 0, 0.1358], ["Co", "2n", 0.4275, 0.5, 0.3587], ["Al", "1b", 0, 0.5, 0], ["Al", "2n", 0.0491, 0.5, 0.3155], ["Al", "2n", 0.3205, 0.5, 0.8461]], "relaxed_in": "r²SCAN", "starting_structure": "a calculated one from the Alexandria database"}, "ground_state": {"method": "r²SCAN", "program": "dft", "energy_above_hull_meV_per_atom": 109}, "notes_on_the_results": {"notes": ["By their coarse meshes of k-points, the list's energies can be several meV off.", "Spins are opposed in all of the Co–Co pairs at 2.60 Å and in none at 3.14 Å. The spins form (101) layers 2.2 to 3.0 Å apart, two up and two down.", "This is the lowest state found from 17 collinear starts. The list's distances and energies, per Co, are from rougher runs with fewer k-points, on the structure relaxed from parallel spins. With the two compared states relaxed and with the full k-points, this state lies 17.0 meV per Co below parallel spins. The list leaves out further states, from +1.8 up."]}}